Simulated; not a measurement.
{"formula": "Ag2CdGeTe2Se2", "space_group": "C2", "property": "point defect", "of": {"defect": "Ge vacancy"}, "method": {"name": "r²SCAN+rVV10 supercell at one k-point, searched from several starting structures in PBEsol, corrected for its size, and set against HSE06's band edges", "program": "VASP 6.6.1, with our DFT code for the band edges and the permittivity, and pydefect 0.10.1 for the correction"}, "notes": ["The remaining notes are on the crystal's structure and ground state.", "The ground state's two gaps alone don't show whether spin–orbit coupling has inverted the bands.", "r²SCAN+rVV10 puts Cu's and Ag's filled d levels too high, so such a compound's gap is typically 0.6 to 1.1 eV too narrow, and can close.", "With spin–orbit coupling a gap in r²SCAN+rVV10 is usually too narrow, unless the bands are inverted, so it needn't be nearer the real one than the gap without."], "caution": "Some of these results are doubtful; see the notes after them.", "values": {"stable_charges": null, "transition_levels": null, "formation_energy_with_fermi_level_at_valence_band_top_eV": null, "formation_energy_with_fermi_level_in_mid_gap_eV": null}, "structure": {"cell": {"a": 13.625, "b": 6.096, "c": 6.067, "beta": 115.02}, "sites": [["Ag", "4c", 0.2481, 0, 0.2837], ["Cd", "2a", 0, 0.5347, 0], ["Ge", "2b", 0, 0.0522, 0.5], ["Te", "4c", 0.1307, 0.7986, 0.8459], ["Se", "4c", 0.114, 0.2608, 0.3693]], "relaxed_in": "r²SCAN+rVV10", "starting_structure": "a calculated one from the Open Quantum Materials Database"}, "ground_state": {"method": "r²SCAN+rVV10", "program": "our DFT code", "energy_above_hull_meV_per_atom": 34, "magnetic_order": "none"}, "notes_on_the_results": {"notes": ["Charges from +4 to −4 were calculated, in a supercell of 48 atoms whose images lie 11.5 Å apart. There, at one mean-value k-point, away from Γ, VASP relaxed 60 defect structures with PBEsol, and then, with r²SCAN+rVV10, the best at each charge that the defect held. A relaxation stops, often at its first step in the second functional, once it is predicted to gain under 4 meV more in the first or 8 meV in the second, and that gain is counted. One that runs out of steps may have up to 50 meV left. The size correction (after Kumagai and Oba) uses a static permittivity of 11.1 to 12.1 by axis, from our DFT code's perturbation theory with r²SCAN. That functional gives this crystal a direct gap of only 0.35 eV, so the permittivity is a rough one, from a coarse k-mesh that avoids the points of high symmetry.", "The band edges are HSE06's, by our DFT code, 0.8 eV apart. Aligned by the mean electrostatic potential, HSE06's valence-band top lies 0.31 eV below r²SCAN+rVV10's, and its conduction-band bottom 0.18 eV above r²SCAN+rVV10's, whose gap is 0.31 eV with the supercell's settings. These values leave out spin–orbit coupling, which narrows the ground state's gap by 0.11 eV. Unless it is said below, a deep level stays put while those edges move, so its depth changes by that edge's shift.", "The defect's levels aren't settled, since at a charge of +2 the whole cell rearranged. Started from the same rearrangement, the perfect supercell gains nothing that matters in PBEsol, so the rearrangement is the defect's own, and reaches too far for this cell.", "The study goes on without counting those runs of the defect, so none of the numbers below is settled. As the Fermi level rises through the gap, the defect's charge goes from +2 to 0, then −2. (+2/0) lies 0.05 eV above the valence-band top and 0.75 eV below the conduction-band bottom. It takes more than one electron at once (negative U), and there the charge +1 lies 0.23 eV higher. (0/−2) lies 0.79 eV above the valence-band top and 0.01 eV below the conduction-band bottom. It takes more than one electron at once (negative U), and there the charge −1 lies 0.18 eV higher.", "At a charge of −2, its 2 nearest Se (at first 2.39 Å away) move by 0.1 to 0.3 Å inwards, and its 2 nearest Te (at first 2.61 Å away) move about 0.35 Å inwards. At a charge of 0, one Te atom nearby moves 2.3 Å, into the empty site, and then has 2 Se at 2.62 to 2.66 Å and 1 Te at 2.89 Å. At a charge of +2, one Se atom nearby moves 2.3 Å, into the empty site, and then has 1 Se at 2.40 Å and 2 Te at 2.70 Å.", "Formation energy, not settled: 2.25 eV with the Fermi level in mid-gap (2.15 eV at the valence-band top and 2.23 eV at the conduction-band bottom), under the conditions of growth that favour the defect most, with a chemical potential, counted from the element at 0 K, of −0.14 eV for Ge, in equilibrium with elemental Te and solid GeTe from Alexandria. These energies put the crystal 34 meV per atom above its competing phases of other formulas, so it is taken as level with them, which narrows the chemical potentials' range or fixes them.", "At a charge of +2 the defect can capture an electron from the conduction-band bottom, which frees 0.52 eV. Its luminescence isn't settled, since its levels aren't, so these numbers are only for information. The atoms then move, by 7.6 amu^½ Å in mass-weighted distance, and give 0.27 eV to phonons, so the emission peaks at 0.25 eV. Of that relaxation, 0.07 eV is the correction for the cell's size, mostly for the ions' polarisation beyond it. The motion and its forces are only those within the cell. By the forces that set off that motion, the phonons' mean energy is 12 meV, and so the Huang–Rhys factor is 23. That makes the band 0.13 eV wide at half its height in the cold, and 0.28 eV at 300 K. The two states' parabolas cross 0.06 eV up, which is the classical barrier to capture without light. Any error in HSE06's gap passes into these energies. This capture is at the level (+2/+1), 0.28 eV above the valence-band top and 0.52 eV below the conduction-band bottom. That isn't among the levels above, since the state at a charge of +1 misses being stable by 0.23 eV where it comes nearest. In that state, with one unpaired electron and 65% of the atoms' spin on two Se and one Te, one Se atom nearby moves 2.6 Å, into the empty site, and then has 1 Se at 2.50 Å and 2 Te at 2.68 to 2.77 Å.", "At a charge of +2 at least one starting structure didn't settle, or rearranged the whole cell, and is left out. At a charge of −2 or above, the vacancy's holes can bond the anions around it in many ways. So further starting structures brought those anions together, or moved one towards the empty site. The most promising new structures, if any, were also relaxed in r²SCAN+rVV10, and count where it finds them clearly lower. A still lower one isn't ruled out. That near the valence-band top, and at so high a charge, (+2/0) may not lie in the gap at all, given the error of the correction for the cell's size. That near the conduction-band bottom, and at so high a charge, (0/−2) may not lie in the gap at all, given the error of the correction for the cell's size. Not every starting structure settled in the search for a distortion that traps a hole at a charge of −2, so a lower state at a charge of −1 may have been missed. (+2/0) lies inside r²SCAN+rVV10's own valence band, and is in the gap only if it really stays put while that edge moves to HSE06's.", "These further numbers aren't settled. Another state at a charge of +2 isn't counted, since the whole cell rearranged. If it is counted, then by r²SCAN+rVV10's own states, at +4, +3, +2, +1, 0, −1, −2, −3 and −4, (+2/0) lies 0.32 eV above the valence-band top.", "At a charge of 0 it has in effect become Te on Ge's site beside a vacancy of Te. At a charge of +2 it has in effect become Se on Ge's site beside a vacancy of Se. No barrier to that change was calculated, so a plain vacancy may persist, with other levels. Only the nearest neighbours are listed, so longer bonds may be left out."], "on_the_method": {"known_error": "This sort of defect wasn't checked systematically, but donors' levels deeper than 0.1 eV were 0.4 eV from measured ones on average, and anion vacancies' 0.6 eV; formation energies were 0.5 eV off for Schottky and Frenkel pairs, nearly all in halides, and a like calculation of neutral oxygen vacancies was 0.8 eV off."}}, "run_times": {"this_property": ["Our DFT code, r²SCAN single point, 2 runs (8 atoms): 8 s (48 k-points) and 28 s (180 k-points) on 4 vCPUs (Intel Xeon 6975P-C).", "Our DFT code, r²SCAN single point with band energies, 2 runs (8 atoms, 96 k-points): 15 s (bands at 5 k-points) and 68 s (bands at 185 k-points) on 4 vCPUs (Intel Xeon 6975P-C).", "Our DFT code, HSE06 single point with band energies (8 atoms, 75 k-points, bands at 2 k-points): 2.5 min on 16 vCPUs (AMD EPYC).", "Our DFT code, HSE06 single point (8 atoms, 75 k-points): 2.0 min on 16 vCPUs (AMD EPYC).", "Our DFT code, r²SCAN single point with band energies (8 atoms, 75 k-points, bands at 4 k-points): 16 s on 4 vCPUs (AMD EPYC).", "Our DFT code, r²SCAN DFPT permittivity and Born charges with their ground state (8 atoms, 32 k-points): 2.2 min on 16 vCPUs (AMD EPYC).", "Our DFT code, r²SCAN DFPT Γ-point phonons with their ground state (8 atoms, 32 k-points): 26 s on 16 vCPUs (AMD EPYC).", "pydefect, finite-size charge corrections, 65 runs: 2 to 3 s each on 4 vCPUs (AMD EPYC), summing to 2.7 min.", "Its runs, timed or not, include those on the perfect crystal, and any on an element, but not those behind its hull of competing phases."]}}